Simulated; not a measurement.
{"formula": "Ba2NiPd3Sn4", "space_group": "P-4m2", "property": "electric field gradients and quadrupole couplings", "method": {"name": "r²SCAN", "program": "our DFT code", "known_error": "In our tests on 74 crystals, 83 quadrupole couplings of various elements lay typically 10% from the measured ones, and within 25% four times in five, though small ones can be far off."}, "notes": ["The gradients are for atoms at rest. Vzz is the tensor's principal value of largest size. A coupling is the size of eQVzz/h, for the isotope's tabulated quadrupole moment Q (Stone, IAEA, INDC(NDS)-0833, 2021). A site's number counts its element's sites in the structure's order.", "Spin–orbit coupling is left out, which can move the gradients at and beside Sn. In our tests it moved some heavy elements' by next to nothing, and Bi's in Bi₂Se₃ by over half.", "The gradient at Ni is less sure than the known error says. In our repeats of gradients over 0.3 × 10²¹ V/m² that passed our other checks, our DFT code's and VASP's sizes differed by over a quarter at 17 of 48 sites of Ni and 12 of 44 of Ir, against 4% of all others."], "caution": "Some of these results are doubtful; see the notes after them.", "values": {"sites": {"Ba": {"Vzz_1e21_V_per_m2": 1.09, "asymmetry": 0.76, "Vzz_axis": "along c (towards a neighbouring Sn)", "isotope": "137Ba", "quadrupole_coupling_size_MHz": 6.24, "highest_NQR_line_MHz": 3.41}, "Ni": {"Vzz_1e21_V_per_m2": -0.02}, "Pd1": {"Vzz_1e21_V_per_m2": 7.27, "asymmetry": 0.0, "isotope": "105Pd", "quadrupole_coupling_size_MHz": 116, "highest_NQR_line_MHz": 34.8}, "Pd2": {"Vzz_1e21_V_per_m2": -1.8, "asymmetry": 0.02, "isotope": "105Pd", "quadrupole_coupling_size_MHz": 28.8, "highest_NQR_line_MHz": 8.63}, "Sn1": {"Vzz_1e21_V_per_m2": -15.0, "asymmetry": 0.0}, "Sn2": {"Vzz_1e21_V_per_m2": -14.9, "asymmetry": 0.0}, "Sn3": {"Vzz_1e21_V_per_m2": -2.11, "asymmetry": 0.89}}}, "structure": {"cell": {"a": 4.717, "c": 10.809}, "sites": [["Ba", "2g", 0, 0.5, 0.2445], ["Ni", "1a", 0, 0, 0], ["Pd", "1b", 0.5, 0.5, 0], ["Pd", "2g", 0, 0.5, 0.631], ["Sn", "1c", 0.5, 0.5, 0.5], ["Sn", "1d", 0, 0, 0.5], ["Sn", "2g", 0, 0.5, 0.89]], "relaxed_in": "r²SCAN", "starting_structure": "a calculated one from the Alexandria database"}, "ground_state": {"method": "r²SCAN", "program": "our DFT code", "energy_above_hull_meV_per_atom": 32, "magnetic_order": "none"}, "notes_on_the_results": {"notes": ["The gradient at Pd1 and Pd2 is what is left of large parts that cancel. In our repeats of gradients over 0.3 × 10²¹ V/m² that passed our other checks, our DFT code's and VASP's sizes differed by over a quarter at 3 of 36 sites of Pd and 12 of 55 of Pt.", "At Ni, Pd1, Pd2, Sn1, Sn2 and Sn3, a coarser mesh of k-points may change the gradient by up to a quarter, or by 0.04 × 10²¹ V/m² where it is small.", "At Ni the asymmetry comes out as 0.00, and 61Ni's coupling and highest NQR line as 0.078 and 0.039 MHz. Only Vzz is given as a value, and it shows only that the gradient is near zero, since in a metal so small a one may be mostly the k-mesh's noise.", "Where the asymmetry is near 1, Vzz's sign and axis say little."]}, "run_times": {"this_property": ["Our DFT code, r²SCAN single point with electric field gradients (10 atoms, 1,620 k-points): 50 s on 16 vCPUs (AMD EPYC).", "Our DFT code, r²SCAN single point with electric field gradients (10 atoms, 768 k-points): 65 s on 4 vCPUs (AMD EPYC).", "Together these used 18 vCPU-minutes."]}}